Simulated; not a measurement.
{"formula": "Ca3La3Pt4", "space_group": "Amm2", "property": "orbital make-up of the electronic states", "method": {"name": "r²SCAN, with Löwdin's projections of the states", "program": "our DFT code", "known_error": "In our tests on 61 crystals, our DFT code and VASP agreed within 0.05 eV on a centre and 1 point on a share nine times in ten, but another choice of orbitals often changes a share by 10 to 60% of itself, and typically moves a centre by 0.1 eV, or by 0.3 for an early metal's d and 0.7 for a metal's p."}, "notes": ["Our DFT code projects the states on free atoms' orbitals, made orthogonal by Löwdin's method, and our own script averages over energy, so counts and shares are approximate.", "A shell's centre is the mean energy of the middle 80% of its filled states, over all its element's atoms, and its marks are the means around their 10% and 90% points. Its count includes its share of the bonds, so a formally empty shell has one too.", "Energies are from the Fermi level, and states are counted down to −12 eV, or −17 for La 5d. A shell may have gaps between its marks, so its centre is a mean and needn't be a level. Weight in a distant band can pull a mark far out, and the centre too.", "Densities of states are of both spins, and are converged to about 5%, except beside narrow peaks and in dips. Those at the Fermi level are averaged over about 0.1 eV, so beside a steep edge they take in its tail.", "The rest of the states lies in shells that aren't named, such as most elements' outer s, or in no orbital, as between the atoms. Most metals' empty p shells aren't projected on, so their neighbours' counts and shares take in part of that weight.", "The empty d shell of Ca is projected on for the shares, and not for the counts.", "The d shells of Ca and La are wide enough to take in part of the neighbours' states, so their weight in the filled states and at the Fermi level can be too high.", "The f shell of La is empty in the free atom, so its count is mixed in from other states, and its weight in the filled states and at the Fermi level depends much on the projection.", "These states are calculated without spin–orbit coupling, which would split Pt 5d."], "structure": {"cell": {"a": 4.107, "b": 11.192, "c": 11.396}, "sites": [["Ca", "2a", 0, 0, 0], ["Ca", "4e", 0.5, 0.2435, 0.0879], ["La", "2a", 0, 0, 0.6852], ["La", "4d", 0, 0.159, 0.3395], ["Pt", "2b", 0.5, 0, 0.2064], ["Pt", "2b", 0.5, 0, 0.4823], ["Pt", "4e", 0.5, 0.1399, 0.835]], "relaxed_in": "r²SCAN", "starting_structure": "a calculated one from the Alexandria database"}, "values": {"filled_shells": {"La 5d": {"electrons_per_atom": 2.3, "centre_eV": -2.55, "lower_mark_eV": -4.4, "upper_mark_eV": -0.3}, "La 4f": {"electrons_per_atom": 0.2, "centre_eV": -2.47, "lower_mark_eV": -3.8, "upper_mark_eV": -0.3}, "Pt 5d": {"electrons_per_atom": 9.2, "centre_eV": -3.28, "lower_mark_eV": -4.0, "upper_mark_eV": -2.5}}, "states_at_the_fermi_level_per_eV_per_atom": 0.73, "mean_states_per_eV_per_atom_in_ranges_from_the_fermi_level": {"−1.5 to 0 eV": 0.44, "−0.3 to 0 eV": 0.59, "0 to 0.3 eV": 0.81, "0 to 1.5 eV": 1.04}, "shares_at_the_fermi_level_percent": {"La 5d": 41, "Ca 3d": 20, "Pt 5d": 7, "La 4f": 5, "the rest": 27}, "states_at_the_fermi_level_per_eV_per_atom_of_its_element": {"Ca 3d": 0.49, "La 5d": 0.99, "La 4f": 0.11, "Pt 5d": 0.13}}, "ground_state": {"method": "r²SCAN", "program": "our DFT code", "energy_above_hull_meV_per_atom": 34, "magnetic_order": "none"}, "notes_on_the_results": {"notes": ["Within 1.5 eV of the Fermi level the density of states, per eV and atom and averaged over about 0.1 eV, is highest (1.32) at +1.20 eV. Within 1.5 eV of the Fermi level it is lowest (0.22) at the lower end of that range."]}, "run_times": {"this_property": ["Our DFT code, r²SCAN single point with density of states, 2 runs (10 atoms, 225 k-points, 1,296-point k-mesh for the density of states): 63 to 66 s each on 16 vCPUs (AMD EPYC).", "Of these, the runs added for the analysis of the shells (methods run: r²SCAN) used 17 vCPU-minutes.", "Of these, the runs added for the analysis of the Fermi level (methods run: r²SCAN) used 18 vCPU-minutes.", "A calculation may also rest on runs that weren't added for it."]}}